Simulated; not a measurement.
{"formula": "Rb3Pm3PaS8", "space_group": "R-3m", "property": "refractive index and optical absorption", "method": {"name": "r²SCAN+rVV10 by independent particles, moved to HSE06's gap, without excitons, local fields, phonons or spin–orbit coupling", "program": "our DFT code", "known_error": "We have no test on magnets or with 4f electrons held in the core, and in our tests on 54 other crystals with direct gaps over 1.2 eV, it missed the refractive index measured below the gap by 3% on average."}, "notes": ["Spin–orbit coupling, which is left out, splits a partly filled f shell, and may change the gap and this spectrum markedly.", "The onsets share the error of HSE06's gap. We have no test on such magnets, and in our tests on four magnetic dioxides of actinides HSE06 missed the measured gap by 0.3 eV on average.", "The remaining notes are on the crystal's structure and ground state.", "Few compounds of Pa have been made, so a missing competing phase is likelier than usual.", "Pm is calculated as trivalent, with its 4f electrons held in the core, so their moment and levels are left out. Its PAW file is pslibrary's, regenerated with an added f projector that was set by agreement with VASP.", "A partly filled 5f shell has several states in r²SCAN, and a calculation can end in one that is up to 0.1 eV per atom above the lowest, with another gap and another ranking of the magnetic orders.", "r²SCAN puts the filled 5f levels of protactinium too high and the empty ones too low, so the real gap may be much wider than r²SCAN's.", "The ground state's values with spin–orbit coupling are our DFT code's without it, plus the changes that VASP finds in r²SCAN, since our DFT code can't add it with our PAW files that hold 4f electrons in the core.", "r²SCAN+rVV10 can choose the wrong magnetic order, or give one to a crystal that really has none."], "caution": "Some of these results are doubtful; see the notes after them.", "structure": {"cell": {"a": 8.255, "c": 23.136}, "sites": [["Rb", "9d", 0.5, 0, 0.5], ["Pm", "9e", 0.5, 0, 0], ["Pa", "3a", 0, 0, 0], ["S", "6c", 0, 0, 0.2677], ["S", "18h", 0.162, 0.838, 0.064]], "relaxed_in": "r²SCAN+rVV10", "starting_structure": "a calculated one from the Alexandria database"}, "values": {"refractive_index_at_long_wavelengths": 2.09, "electronic_permittivity": 4.37, "refractive_index_at_589_nm": 2.12, "refractive_index_at_589_nm_by_polarisation": {"across c": 2.17, "along c": 2.02}, "birefringence_at_long_wavelengths": 0.144, "birefringence_at_589_nm": 0.153, "abbe_number": null, "onset_of_direct_absorption_at_1_per_μm_eV": 1.96, "onset_above_band_gap_eV": 0.25, "onset_of_direct_absorption_at_10_per_μm_eV": 4.52, "direct_absorption_at_589_nm_per_μm": 4.0, "efficiency_of_an_ideal_solar_cell_0.5_μm_thick_by_direct_absorption_percent": 16.8}, "ground_state": {"method": "r²SCAN+rVV10", "program": "our DFT code", "energy_above_hull_meV_per_atom": 13, "magnetic_order_without_4f_moments": "ferromagnetic", "kind_of_order_is_decided_in_this_method": false}, "notes_on_the_results": {"notes": ["Every transition is moved up by 1.29 eV, which makes the least direct gap 1.71 eV, as in HSE06. That is also its band gap.", "The transition across r²SCAN+rVV10's least direct gap, at Γ, is forbidden or nearly so: its Kane energy 2|p|²/m is under 0.01 eV. The first transition at that point whose mean Kane energy is 1 eV or more lies 2.56 eV higher.", "Some polarisation reaches 1 per μm at 1.95 eV, but from 3.46 to 4.07 eV none does, and only at 4.24 eV do they all. By axis, it is first reached at 1.95 eV across c and 4.23 eV along c. In between, the strongest absorption falls back to 0.29 per μm, at 3.84 eV.", "Up to 9 eV, the mean ε₂, smoothed by 0.1 eV, has peaks of 0.46 at 2.1 eV, 0.24 at 3.1 eV, 6.0 at 5.2 eV and 7.4 at 7.9 eV.", "Light of 589 nm lies above the direct gap, so the index there is the real part of a complex one, which we haven't tested and which can change fast with the wavelength. The mean index doesn't rise from 656 nm to 486, where it is 2.21 and 2.18, so it has no Abbe number.", "Sunlight (AM1.5G) offers 22.2 mA/cm² above the band gap of 1.71 eV, of which a film 500 nm thick on a mirror, with no reflection at its front, absorbs 13.1. With only the radiative loss of a perfect absorber with that gap, a film's efficiency would be 16.8%. That is as uncertain as the absorption near the edge.", "The shift exceeds the gap that it corrects, so the strength of the absorption near the edge is uncertain. Where that absorption is strong, the index is uncertain too, even at long wavelengths. In a magnet one shift for all transitions is crude, and those within an ion's own shell, which colour many such crystals, are missing. With Pa, spin–orbit coupling could lower the edge by anything from almost nothing to about 1.2 eV, and no value from this spectrum is corrected for that. If p, d or f levels of Pa form a band edge, spin–orbit coupling mixes them, which can brighten a weak or forbidden transition, though not one that parity forbids, and can shrink the spread between polarisations. The 4f electrons of Pm are held in the core, so every transition from or to them is missing, and the real crystal can absorb light below these onsets. r²SCAN+rVV10 misplaces the f levels of Pa, so the transitions from or to them are unreliable.", "A weaker band lies below the main absorption, and the onset at 1 per μm may be either's.", "The remaining notes are on the crystal's structure and ground state.", "The ground state's moments on protactinium are the spins alone, without the orbital moments that spin–orbit coupling brings. The real moments on protactinium, and their order, may be quite different, or they may vanish.", "The magnetic order is undecided, since the lowest states are too close to rank with confidence. The spins lie 8.3 Å or more apart and hardly couple, so they would be paramagnetic at all but the lowest temperatures.", "The gap depends on the order: in r²SCAN+rVV10 and on the same k-points, another state, with opposed spins and no net moment, has a gap that is 0.06 eV wider.", "The ground state's band edges weren't searched for again with spin–orbit coupling, so its gap with that may be too wide."]}, "run_times": {"this_property": ["Our DFT code, HSE06 single point with band energies, 2 runs (15 atoms, 16 k-points, bands at 3 k-points, spin-polarised): 2.2 to 4.8 min each on 16 vCPUs (Intel Xeon).", "Our DFT code, PBEsol+U single point, 6 runs (15 atoms, 9 k-points, spin-polarised): 14 s to 2.8 min each on 4 vCPUs (Intel Xeon), summing to 10 min.", "Our DFT code, PBEsol+U search for the lowest filling of the orbitals (15 atoms, 9 k-points, spin-polarised, light settings): 15 s on 4 vCPUs (Intel Xeon).", "Our DFT code, r²SCAN+rVV10 single point with independent-particle optics, 2 runs (15 atoms, 128 k-points, spin-polarised): 48 s (1 k-point for the optics, 47 empty bands) and 5.6 min (107 empty bands, k·p interpolation between the k-points) on 16 vCPUs (Intel Xeon).", "Together these used 4.3 vCPU-hours."]}}